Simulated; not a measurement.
{"formula": "Tm", "space_group": "P6_3/mmc", "property": "the elastic constants, and the bulk, shear and Young's moduli", "method": {"name": "small strains, starting from the crystal as relaxed in SCAN", "program": "VASP 6.6.1", "run_in": "SCAN", "as_run": ["VASP strained the relaxed crystal, in SCAN."], "in_general": "The cell is strained slightly along each independent direction, its atoms are relaxed, and the elastic constants are read from the stresses, in the ground state's own method and magnetic order. The moduli are Hill's means for a dense polycrystal at 0 K. They say how a perfect crystal gives at first, and nothing of when it yields or breaks. Our DFT code, VASP or ABINIT gives the forces and stresses, and our own scripts fit the constants to them. Outside our DFT code they also relax the atoms, and they correct VASP's stress for its cutoff.", "caveats": ["Our PAW files hold the 4f electrons of Tm in the core, as those of a trivalent ion, so its 4f moments and levels are left out unless a method treats that shell by name."]}, "notes": ["VASP strained the relaxed crystal, in SCAN."], "caution": "Some of these results are doubtful; see the notes after them.", "values": {"bulk_modulus_in_GPa": null, "shear_modulus_in_GPa": null, "Young's_modulus_in_GPa": null}, "structure": {"cell": {"a": 3.515, "c": 5.475}, "sites": [["Tm", "2c", "1/3", "2/3", 0.25]], "relaxed_in": "SCAN", "starting_structure": "a measured one from the Crystallography Open Database"}, "notes_on_the_results": {"notes": ["Stiffness: no reliable result. A strained cell lies 1.9 meV per atom higher than it would if its stress were linear in the strain, so the stresses give no reliable elastic constants. That can happen where a strain lets an open shell's orbitals or spins settle into another state, or where the crystal is near an instability.", "A linear fit to the stresses all the same gives, in GPa, C₁₁ = 84.7, C₁₂ = 26.1, C₁₃ = 28.8, C₃₃ = 48.3, C₄₄ = 26.5 (atoms relaxed under strains of about 2%, x along a and y in the plane of a and b). Hill's mean of those gives a bulk modulus of 41.4 GPa and a shear modulus of 24.4 GPa. These numbers may be far off, and don't count as results."]}, "run_times": {"this_calculation": ["The learned potential PET-OMat, finite-difference Hessian to precondition DFT's relaxation, 5 runs (2 atoms): 1 to 11 s each on 4 vCPUs (AMD EPYC), summing to 24 s.", "VASP, SCAN relaxation in a fixed cell for the elastic constants, 3 runs (2 atoms, 7,935 k-points, spin-polarised, 1 step): 2.8 to 4.8 min each on 16 vCPUs, summing to 11 min.", "VASP, SCAN relaxation in a fixed cell for the elastic constants, 2 runs (2 atoms, 7,935 k-points, spin-polarised): 44 min (3 steps) and 98 min (2 steps) on 32 vCPUs (AMD EPYC).", "Together these used 79 vCPU-hours."]}}